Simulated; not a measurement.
{"formula": "BiGaRuO6", "space_group": "P4_2nm", "property": "effective masses", "method": {"name": "r²SCAN without spin–orbit coupling or phonons, as the bare bands' conductivity masses, averaged over each edge's carriers at 300 K", "program": "The DFT code and BoltzTraP2 26.3.1", "known_error": "We have no test on magnets, whose masses depend strongly on the functional."}, "notes": ["A carrier's mass is the harmonic mean over directions.", "The distance to the next band is the least at one k-point, among the states within 0.1 eV of the edge.", "Spin–orbit coupling on its heavy atoms can change the masses markedly.", "The moments are held in their order, which a real crystal may have lost at 300 K. Another order, even of nearly the same energy, can halve or double a heavy mass.", "The remaining notes are on the crystal's structure and ground state.", "The magnetic orders were compared without spin–orbit coupling, which is strong on Ru, and can change which is lowest.", "r²SCAN can choose the wrong magnetic order, or give one to a crystal that really has none."], "caution": "Some of these results are doubtful; see the notes after them.", "values": {"electron_mass_mₑ": 0.28, "electron_masses_by_direction_mₑ": {"in the ab plane": 0.41, "along c": 0.17}, "electron_density_of_states_mass_mₑ": 0.45, "effective_density_of_conduction_states_at_300_K_per_cm3": 7.6e+18, "distance_to_the_next_conduction_band_of_its_spin_eV": 0.0, "hole_mass_mₑ": 1.4, "hole_masses_by_direction_mₑ": {"in the ab plane": 4.5, "along c": 0.57}, "hole_density_of_states_mass_mₑ": 5.2, "effective_density_of_valence_states_at_300_K_per_cm3": 3e+20, "distance_to_the_next_valence_band_of_its_spin_eV": 0.16}, "structure": {"cell": {"a": 4.68, "c": 9.48}, "sites": [["Bi", "2a", 0, 0, 0], ["Ga", "2a", 0, 0, 0.3314], ["Ru", "2a", 0, 0, 0.6664], ["O", "4c", 0.1785, 0.1785, 0.498], ["O", "4c", 0.1974, 0.1974, 0.8185], ["O", "4c", 0.2023, 0.2023, 0.1757]], "relaxed_in": "r²SCAN", "starting_structure": "a calculated one from the Alexandria database"}, "ground_state": {"method": "r²SCAN", "program": "dft", "energy_above_hull_meV_per_atom": 42, "magnetic_order": "antiferromagnetic"}, "notes_on_the_results": {"notes": ["Two bands of one spin meet at the conduction bottom, to within 5 meV.", "The gap of these bands, 0.26 eV, is well under HSE06's, 1.08, but HSE06 can overstate the gaps of such compounds, so either may be the nearer.", "The real crystal may be a metal, without these band edges.", "The magnetic cell is twice as large as the crystal's primitive cell. That folds the bands, so the next band can be the same one, brought from another wavevector.", "The remaining notes are on the crystal's structure and ground state.", "The ground state's band edges weren't searched for again with spin–orbit coupling, so its gap with that may be too wide.", "Without a U, the gap in r²SCAN of a compound with moments on an open d shell can be several times too narrow."]}, "run_times": {"this_property": ["r²SCAN single point with band energies, 7 runs (36 atoms, 256 k-points, spin-polarised): from 31 s (bands at 1 k-point) to 7.3 min (bands at 320 k-points) on 16 vCPUs (AMD EPYC), summing to 23 min.", "BoltzTraP2, band interpolation and Boltzmann transport (36 atoms, 12 bands, 521 irreducible k-points): 16 s on 4 vCPUs (AMD EPYC).", "Together these used 6.2 vCPU-hours."]}}